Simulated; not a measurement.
{"formula": "TiGe2O6", "space_group": "C2/c", "property": "electric field gradients and quadrupole couplings", "method": {"name": "r²SCAN", "program": "dft", "known_error": "In our tests on 74 crystals, 83 quadrupole couplings of various elements lay typically 10% from the measured ones, and within 25% four times in five, though small ones can be far off."}, "notes": ["The gradients are for atoms at rest. Vzz is the tensor's principal value of largest size. A coupling is the size of eQVzz/h, for the isotope's tabulated quadrupole moment Q (Stone, IAEA, INDC(NDS)-0833, 2021). A site's number counts its element's sites in the structure's order.", "The remaining notes are on the crystal's structure and ground state.", "In a wide-gap oxide of Ti, V, Nb, Ta, Mo or W, the gap in r²SCAN is typically 0 to 15% below the measured edge of absorption, by our tests."], "caution": "The crystal's structure or ground state is in some doubt; see the notes after the results.", "values": {"sites": {"Ti": {"Vzz_1e21_V_per_m2": -2.68, "asymmetry": 0.71, "Vzz_axis": "at 40° to its shortest bond (to O)", "isotope": "49Ti", "quadrupole_coupling_size_MHz": 16.0, "highest_NQR_line_MHz": 3.24}, "Ge": {"Vzz_1e21_V_per_m2": 3.01, "asymmetry": 0.49, "isotope": "73Ge", "quadrupole_coupling_size_MHz": 14.3, "highest_NQR_line_MHz": 2.33}, "O1": {"Vzz_1e21_V_per_m2": 8.25, "asymmetry": 0.56, "isotope": "17O", "quadrupole_coupling_size_MHz": 5.11, "highest_NQR_line_MHz": 1.45}, "O2": {"Vzz_1e21_V_per_m2": 12.5, "asymmetry": 0.48, "isotope": "17O", "quadrupole_coupling_size_MHz": 7.71, "highest_NQR_line_MHz": 2.22}, "O3": {"Vzz_1e21_V_per_m2": 8.95, "asymmetry": 0.03, "isotope": "17O", "quadrupole_coupling_size_MHz": 5.54, "highest_NQR_line_MHz": 1.66}}}, "structure": {"cell": {"a": 9.969, "b": 8.89, "c": 5.554, "beta": 109.84}, "sites": [["Ti", "4e", 0, 0.1019, 0.25], ["Ge", "8f", 0.2049, 0.4139, 0.2572], ["O", "8f", 0.1075, 0.0681, 0.6251], ["O", "8f", 0.1346, 0.5232, 0.4444], ["O", "8f", 0.1418, 0.23, 0.2448]], "relaxed_in": "r²SCAN", "starting_structure": "a calculated one from the Materials Project"}, "ground_state": {"method": "r²SCAN", "program": "dft", "energy_above_hull_meV_per_atom": 51, "magnetic_order": "none"}, "notes_on_the_results": {"notes": ["The remaining notes are on the crystal's structure and ground state.", "The crystal's relaxation moved far from the starting structure."]}, "run_times": {"this_property": ["r²SCAN single point with electric field gradients (18 atoms, 168 k-points): 7 s on 16 vCPUs (AMD EPYC)."]}}